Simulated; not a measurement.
{"formula": "AgCuGa2O4", "space_group": "P-6m2", "property": "Seebeck coefficient against doping and temperature", "of": {"carriers": "holes"}, "method": {"name": "Boltzmann equation at a constant relaxation time, on r²SCAN's bands with spin–orbit coupling", "program": "The DFT code and BoltzTraP2 26.3.1", "known_error": "In our tests on 18 doped crystals with gaps under 1 eV in r²SCAN, it missed 76 measured coefficients by 24 μV/K in the median, and nine in ten by under 100. Our checks add no k-points between the lines that a note describes, so a value can occasionally be off by several times what they show, above all where many bands cross near an edge, as in a supercell."}, "notes": ["The undoped values hang on the gap, and the coefficient above all on the assumption that electrons and holes have the same relaxation time. At 300 K they hold only for a perfect crystal, since a real one's defects can outnumber so few carriers.", "Each mass is that of one parabolic band with as many holes and the same conductivity or Seebeck coefficient. Those are of the holes alone, and count the undoped crystal's own among them.", "While one sign of carrier conducts, the coefficient depends on how the relaxation time changes with energy, and not on its length. The second set of values has scattering in proportion to the density of states, which in doped crystals missed measurements by more, nearly always falling short, and sometimes had the wrong sign.", "Doping only moves the Fermi level in the static crystal's bands, which is crude at 10²¹ per cm³. Phonon drag and polarons are left out, and whether the crystal can be so doped or so heated isn't calculated.", "The remaining notes are on the crystal's structure and ground state.", "r²SCAN binds monovalent Cu in oxides too weakly against divalent Cu and the metal, by about 0.1 eV for each Cu atom in our test against measurement. So it makes Cu₂O unstable against CuO and Cu, though the real one is stable.", "r²SCAN puts Cu's and Ag's filled d levels too high, so such a compound's gap is typically 0.8 to 1.5 eV too narrow, and can close."], "caution": "Some of these results are doubtful; see the notes after them.", "structure": {"cell": {"a": 2.976, "c": 11.924}, "sites": [["Ag", "1a", 0, 0, 0], ["Cu", "1d", "1/3", "2/3", 0.5], ["Ga", "2i", "2/3", "1/3", 0.2605], ["O", "2g", 0, 0, 0.1763], ["O", "2h", "1/3", "2/3", 0.3449]], "relaxed_in": "r²SCAN", "starting_structure": "a calculated one from the Open Quantum Materials Database"}, "values": {"net_doping_per_cm3": [1e+18, 1e+19, 1e+20, 1e+21], "seebeck_coefficient_microvolt_per_K": {"300 K": [799, 601, 402, 198], "600 K": [15, 597, 428, 224], "900 K": [-181, 14, 415, 238]}, "seebeck_coefficient_with_scattering_by_density_of_states_microvolt_per_K": {"300 K": [830, 632, 435, 239], "600 K": [-510, 57, 465, 272], "900 K": [-315, -340, 112, 279]}, "seebeck_coefficient_by_axis_microvolt_per_K": {"a": {"300 K": [801, 603, 404, 199], "600 K": [214, 610, 429, 225], "900 K": [-76, 160, 426, 238]}, "c": {"300 K": [658, 460, 260, 46], "600 K": [-579, -353, 272, 84], "900 K": [-374, -419, -423, null]}}, "conductivity_over_relaxation_time_1e18_per_ohm_m_s": {"300 K": [0.0088, 0.088, 0.89, 9.5], "600 K": [0.03, 0.1, 1.0, 10], "900 K": [0.42, 0.34, 1.1, 11]}, "conductivity_over_relaxation_time_by_axis_1e18_per_ohm_m_s": {"a": {"300 K": [0.013, 0.13, 1.3, 14], "600 K": [0.034, 0.15, 1.5, 15], "900 K": [0.41, 0.38, 1.6, 16]}, "c": {"300 K": [0.00038, 0.0037, 0.035, 0.2], "600 K": [0.023, 0.0044, 0.014, 0.094], "900 K": [0.45, 0.26, 0.043, null]}}, "undoped_seebeck_coefficient_microvolt_per_K": {"300 K": -695, "600 K": -313, "900 K": -196}, "undoped_seebeck_coefficient_with_scattering_by_density_of_states_microvolt_per_K": {"300 K": -965, "600 K": -471, "900 K": -311}, "undoped_seebeck_coefficient_by_axis_microvolt_per_K": {"a": {"300 K": -500, "600 K": -186, "900 K": -99}, "c": {"300 K": -1007, "600 K": -526, "900 K": -368}}, "undoped_conductivity_over_relaxation_time_1e18_per_ohm_m_s": {"300 K": 5.1e-05, "600 K": 0.041, "900 K": 0.44}, "undoped_conductivity_over_relaxation_time_by_axis_1e18_per_ohm_m_s": {"a": {"300 K": 4.7e-05, "600 K": 0.039, "900 K": 0.42}, "c": {"300 K": 5.9e-05, "600 K": 0.046, "900 K": 0.48}}, "undoped_carriers_of_each_sign_per_cm3": {"300 K": 760000000000000.0, "600 K": 6.4e+17, "900 K": 7.2e+18}, "fermi_level_below_the_valence_band_top_eV": {"300 K": [-0.17, -0.11, -0.05, 0.02], "600 K": [-0.37, -0.27, -0.15, -0.02], "900 K": [-0.45, -0.4, -0.25, -0.06]}, "conductivity_mass_in_electron_masses": {"300 K": [3.2, 3.2, 3.2, 3.0], "600 K": [2.8, 2.8, 2.8, 2.7], "900 K": [2.7, 2.7, 2.7, 2.7]}, "seebeck_mass_in_electron_masses": {"300 K": [11, 11, 11, 9.4], "600 K": [6.6, 6.6, 6.5, 5.9], "900 K": [4.8, 4.8, 4.8, 4.4]}, "highest_power_factor_over_relaxation_time_1e10_W_per_m_K2_s": {"300 K": 37, "600 K": 52, "900 K": 60}, "doping_at_that_power_factor_per_cm3": {"300 K": 1e+21, "600 K": 1e+21, "900 K": 1e+21}, "seebeck_coefficient_at_that_power_factor_microvolt_per_K": {"300 K": 198, "600 K": 224, "900 K": 238}, "gap_of_these_bands_eV": 0.6}, "ground_state": {"method": "r²SCAN", "program": "dft", "energy_above_hull_meV_per_atom": 31, "magnetic_order": "none"}, "notes_on_the_results": {"notes": ["The undoped crystal's own electrons and holes change the coefficient by 10 μV/K or more up to 10¹⁹ per cm³ at 600 K and up to 10²⁰ at 900 K, and the second set's often at heavier doping and lower temperature too. Those values, of which some even have their sign reversed, hang on the gap, and on giving electrons and holes the same relaxation time. r²SCAN usually makes a gap too narrow. HSE06 gives these bands a gap of 1.64 eV.", "The bands have a gap of 0.60 eV, against a gap of 0.60 eV without spin–orbit coupling.", "Within 0.3 eV of their top, the valence bands have maxima at H (2 valleys). Valleys with a barrier of under 15 meV between them count as one. Where two bands cross, the interpolation can make the crossing look like a valley.", "The sums count the calculated bands' states within 1.2 eV of the band edges, with BoltzTraP2's limit on the Fermi function's argument (fd._FD_XMAX) set to 60. For the second set, our script finds the mean squared velocity at each energy in bins of 0.005 meV, on up to eight randomly shifted k-meshes.", "BoltzTraP2 interpolated the bands from 243 k-points that symmetry leaves distinct, and misses further points near the edges by about 1 meV. The crystal's lattice planes lie up to 11.9 Å apart, so each k-point near a band edge was put on a line of 16 across the zone, at right angles to those planes. As a check, the sums were repeated with lines of half as many, and with a Fourier series that is smoother from one line to the next, each time with other random shifts. That changes the given tables of Seebeck coefficients and conductivities by 4% or less, with a coefficient's size taken as at least 86 μV/K and at most 500. Any that it changes by over 5%, or doesn't give, is null, as is an axis's coefficient wherever its conductivity is. So is any mass or power factor that rests on one, or itself changes by over 10%, or whose best doping isn't settled.", "The values without an axis are for grains of all orientations side by side. It can conduct under 5% as well along c as it does at best, so the coefficient there is of little use, and a few carriers of the other sign can set it.", "The highest power factor is sought among the dopings of 10¹⁷ to 10²¹ per cm³ that give the coefficient the carriers' own sign, and leave the Fermi level within 0.5 eV of the gap. At 300, 600 and 900 K it is still rising at one of those limits."]}, "run_times": {"this_property": ["r²SCAN+SOC single point with band energies, 2 runs (8 atoms, 300 k-points): 16 s (bands at 60 k-points) and 16 s (bands at 93 k-points) on 16 vCPUs (AMD EPYC).", "r²SCAN+SOC single point with band energies (8 atoms, 300 k-points, bands at 136 k-points): 2.4 min on 4 vCPUs (Intel Xeon).", "BoltzTraP2, band interpolation and Boltzmann transport, 3 runs (8 atoms, 12 bands): from 33 s (143 irreducible k-points) to 54 s (243 irreducible k-points) on 4 vCPUs (AMD EPYC), summing to 2.2 min.", "BoltzTraP2, band interpolation and search for valleys (8 atoms, 12 bands, 113 irreducible k-points): 3 s on 4 vCPUs (AMD EPYC).", "Together these used 27 vCPU-minutes."]}}